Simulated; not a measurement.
{"formula": "Na2CeUTe4", "space_group": "P2/m", "property": "orbital make-up of the electronic states", "method": {"name": "r²SCAN+rVV10, with Löwdin's projections of the states", "program": "our DFT code", "known_error": "In our tests on 61 crystals, our DFT code and VASP agreed within 0.05 eV on a centre and 1 point on a share nine times in ten, but another choice of orbitals often changes a share by 10 to 60% of itself, and typically moves a centre by 0.1 eV, or by 0.3 for an early metal's d and 0.7 for a metal's p."}, "notes": ["Our DFT code projects the states on free atoms' orbitals, made orthogonal by Löwdin's method, and our own script averages over energy, so counts and shares are approximate.", "A shell's centre is the mean energy of the middle 80% of its filled states, over all its element's atoms, and its marks are the means around their 10% and 90% points. Its count includes its share of the bonds, so a formally empty shell has one too.", "Energies are from the valence-band top, and states are counted down to −12 eV, or −17 for Ce 5d, U 6d, Te 5s and Te 5p. A shell may have gaps between its marks, so its centre is a mean and needn't be a level. Weight in a distant band can pull a mark far out, and the centre too.", "In reality the 5f states of U are much changed by spin–orbit coupling and by correlation, which are left out, so their figures are only a rough guide.", "The shares of the highest filled and the lowest empty state are means over any states that are degenerate with them. Those within 0.3 eV can differ, since a flatter band nearby can outweigh that state.", "The rest of the states lies in shells that aren't named, such as most elements' outer s, or in no orbital, as between the atoms. Most metals' empty p shells aren't projected on, so their neighbours' counts and shares take in part of that weight.", "The d shells of Ce and U are wide enough to take in part of the neighbours' states, so their weight in the filled states can be too high.", "These states are calculated without spin–orbit coupling, which would split Ce 4f and Te 5p.", "The remaining notes are on the crystal's structure and ground state.", "r²SCAN leaves the 4f electron of trivalent Ce at the Fermi level, which can make an insulator a metal. A partly filled 4f shell has several states in r²SCAN, and a calculation can end in one that is up to 0.1 eV per atom above the lowest.", "A partly filled 5f shell has several states in r²SCAN, and a calculation can end in one that is up to 0.1 eV per atom above the lowest, with another gap and another ranking of the magnetic orders.", "The ground state's moments on uranium are the spins alone, without the orbital moments that spin–orbit coupling brings. The real moments on uranium, and their order, may be quite different, or they may vanish.", "Beside the open 4f shell of trivalent Ce, Eu or Yb, the gap in r²SCAN+rVV10 usually opens at the 4f levels, and was 4 to 8 times too narrow in our tests on five oxides.", "With spin–orbit coupling a gap in r²SCAN+rVV10 is usually too narrow, so it needn't be nearer the real one than the gap without.", "r²SCAN+rVV10 can choose the wrong magnetic order, or give one to a crystal that really has none."], "caution": "The crystal's structure or ground state is in some doubt; see the notes after the results.", "values": {"filled_shells": {"Ce 5d": {"electrons_per_atom": 1.8, "centre_eV": null, "lower_mark_eV": null, "upper_mark_eV": -1.9}, "Ce 4f": {"electrons_per_atom": 1.2, "centre_eV": -0.5, "lower_mark_eV": -1.9, "upper_mark_eV": -0.3}, "U 6d": {"electrons_per_atom": 2.0, "centre_eV": null, "lower_mark_eV": null, "upper_mark_eV": -2.1}, "U 5f": {"electrons_per_atom": 3.2, "centre_eV": -0.23, "lower_mark_eV": -1.7, "upper_mark_eV": -0.1}, "Te 5s": {"electrons_per_atom": 1.7, "centre_eV": -11.04, "lower_mark_eV": -11.3, "upper_mark_eV": -10.6}, "Te 5p": {"electrons_per_atom": 4.7, "centre_eV": -2.64, "lower_mark_eV": -3.7, "upper_mark_eV": -1.8}}, "shares_within_0.3_eV_of_the_valence_band_top_percent": {"U 5f": 90, "Te 5p": 5, "Ce 5d": 2, "Ce 4f": 1, "U 6d": 1, "the rest": 1}, "shares_within_0.3_eV_of_the_conduction_band_bottom_percent": {"Ce 4f": 83, "U 6d": 6, "Ce 5d": 5, "Te 5p": 3, "U 5f": 1, "the rest": 2}, "shares_of_the_highest_filled_state_percent": {"U 5f": 83, "Te 5p": 10, "Ce 4f": 5, "the rest": 1}, "shares_of_the_lowest_empty_state_percent": {"U 6d": 44, "Ce 5d": 39, "Te 5p": 7, "the rest": 9}}, "structure": {"cell": {"a": 7.877, "b": 4.554, "c": 7.864, "beta": 109.48}, "sites": [["Na", "1a", 0, 0, 0], ["Na", "1e", 0.5, 0.5, 0], ["Ce", "1f", 0, 0.5, 0.5], ["U", "1g", 0.5, 0, 0.5], ["Te", "2m", 0.25, 0, 0.744], ["Te", "2n", 0.2539, 0.5, 0.2571]], "relaxed_in": "r²SCAN+rVV10", "starting_structure": "a calculated one from the Alexandria database"}, "ground_state": {"method": "r²SCAN+rVV10", "program": "our DFT code", "energy_above_hull_meV_per_atom": 0, "magnetic_order": "antiferromagnetic"}, "notes_on_the_results": {"notes": ["Part of Ce 5d lies far down, among the s bands, which pull its lower mark down to −9.4 eV, and can pull its centre too, which comes out at −3.33 eV, so neither is given as a value.", "Part of U 6d lies far down, among the s bands, which pull its lower mark down to −10.8 eV, and can pull its centre too, which comes out at −3.73 eV, so neither is given as a value.", "The remaining notes are on the crystal's structure and ground state.", "The ground state's band edges weren't searched for again with spin–orbit coupling, so its gap with that may be too wide."]}, "run_times": {"this_property": ["Our DFT code, r²SCAN+rVV10 single point with density of states, with its SCF unconverged (32 atoms, 48 k-points, 196-point k-mesh for the density of states, spin-polarised): 35 min on 16 vCPUs (Intel Xeon).", "Our DFT code, r²SCAN+rVV10 single point with density of states (32 atoms, 48 k-points, 196-point k-mesh for the density of states, spin-polarised): 93 min on 32 vCPUs (Intel Xeon).", "Together these used 59 vCPU-hours."]}}